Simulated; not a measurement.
{"formula": "GaTe", "space_group": "P6_3/mmc", "property": "point defect", "of": {"defect": "Br on Te's site"}, "method": {"name": "r²SCAN+rVV10 supercell at one k-point, searched from several starting structures in PBEsol, corrected for its size, and set against HSE06's band edges", "program": "VASP 6.6.1, with our DFT code for the band edges and the permittivity, and pydefect 0.10.1 for the correction", "known_error": "Twenty donors' levels were 0.15 eV from measured ones on average, but the seven deeper than 0.1 eV were 0.4 off and the worst 1.4; formation energies were 0.5 eV off for Schottky and Frenkel pairs, nearly all in halides, and a like calculation of neutral oxygen vacancies was 0.8 eV off."}, "notes": ["Charges from +1 to −1 were calculated, in a supercell of 56 atoms whose images lie 10.8 Å apart. There, at one mean-value k-point, away from Γ, VASP relaxed ten defect structures with PBEsol, and then, with r²SCAN+rVV10, the best at each charge that the defect held. A relaxation stops, often at its first step in the second functional, once it is predicted to gain under 4 meV more in the first or 8 meV in the second, and that gain is counted. One that runs out of steps may have up to 50 meV left. The size correction (after Kumagai and Oba) uses a static permittivity of 7.1 to 11.5 by axis.", "Br₂ is taken as no richer than at 1000 K and 1 bar, and all else is at 0 K.", "Only the nearest neighbours are listed, so longer bonds may be left out.", "The remaining notes are on the crystal's structure and ground state.", "Without spin–orbit coupling, a narrow gap in r²SCAN+rVV10 of a compound of Sb, Te, Hg or Tl can be too wide as well as too narrow."], "values": {"host_band_gap_eV": 0.89, "stable_charges": [1, -1], "transition_levels": [{"charges": "+1/-1", "above_valence_band_eV": 0.64, "below_conduction_band_eV": 0.25}], "formation_energy_with_fermi_level_at_valence_band_top_eV": {"+1": 0.65, "0": 1.46, "-1": 1.93}, "formation_energy_with_fermi_level_in_mid_gap_eV": 1.09, "growth_for_these_energies": {"favours_the_defect": "most", "chemical_potentials_from_elements_at_0_K_eV": {"Br": -1.33, "Te": -0.82}, "in_equilibrium_with": ["elemental Ga", "solid Ga₃Te₃Br from the Materials Project"]}, "capture_of_a_carrier": {"charge_before": -1, "captures": "hole", "zero_phonon_line_eV": 0.47, "relaxation_energy_eV": 0.34, "mean_phonon_energy_meV": 14, "huang_rhys_factor": null, "classical_barrier_to_nonradiative_capture_eV": 0.01, "emission_peak_if_radiative_eV": null, "emission_width_at_300_K_eV": null}}, "structure": {"cell": {"a": 4.068, "c": 16.986}, "sites": [["Ga", "4f", "1/3", "2/3", 0.1786], ["Te", "4f", "1/3", "2/3", 0.6044]], "relaxed_in": "r²SCAN+rVV10", "starting_structure": "a calculated one from the Materials Project"}, "ground_state": {"method": "r²SCAN+rVV10", "program": "our DFT code", "energy_above_hull_meV_per_atom": 0, "magnetic_order": "none"}, "notes_on_the_results": {"notes": ["Aligned by the mean electrostatic potential, HSE06's valence-band top lies 0.16 eV below r²SCAN+rVV10's, and its conduction-band bottom 0.25 eV above r²SCAN+rVV10's, whose gap is 0.48 eV with the supercell's settings. These values leave out spin–orbit coupling, which narrows the ground state's gap by 0.09 eV. Unless it is said below, a deep level stays put while those edges move, so its depth changes by that edge's shift.", "The level (+1/−1) takes more than one electron at once (negative U), and there the charge 0 lies 0.17 eV higher.", "At a charge of +1, it has 3 Ga at 2.67 to 2.70 Å, where Te had 3 Ga at 2.66 Å, and lies 0.4 Å off the site. At a charge of −1, it has 2 Ga at 2.55 Å, where Te had 3 Ga at 2.66 Å, and lies 0.3 Å off the site, and one Ga atom has moved 1.7 Å away from the defect's site.", "At a charge of −1 the defect can capture a hole from the valence-band top, which frees 0.47 eV. The atoms then move, by 14.2 amu^½ Å in mass-weighted distance, and give 0.34 eV to phonons, so the emission peaks at 0.13 eV. Of that relaxation, 0.03 eV is the correction for the cell's size, mostly for the ions' polarisation beyond it. The motion and its forces are only those within the cell. By the forces that set off that motion, the phonons' mean energy is 14 meV, and so the Huang–Rhys factor is 24. That makes the band 0.16 eV wide at half its height in the cold, and 0.32 eV at 300 K. The two states' parabolas cross 0.01 eV up, which is the classical barrier to capture without light. Any error in HSE06's gap passes into these energies. This capture is at the level (0/−1), 0.47 eV above the valence-band top and 0.42 eV below the conduction-band bottom. That isn't among the levels above, since the state at a charge of 0 misses being stable by 0.17 eV where it comes nearest. In that state, with one unpaired electron and 40% of the atoms' spin on five Ga, it has 3 Ga at 2.66 to 2.69 Å, where Te had 3 Ga at 2.66 Å, and lies 0.4 Å off the site. Stiff modes rule the phonons' mean energy, and far softer ones the atoms' motion, so that Huang–Rhys factor can't be trusted. By these energies so much of what the capture frees goes to phonons that it would hardly give light, so its peak and width are only for information. In our tests in GaN, this method's emission peaks were 0.15 to 0.9 eV too low."]}, "run_times": {"this_property": ["Our DFT code, r²SCAN single point, 2 runs (8 atoms): 8 s (72 k-points) and 10 s (243 k-points) on 4 vCPUs (AMD EPYC).", "Our DFT code, r²SCAN single point with band energies, 4 runs (8 atoms): from 7 s (98 k-points, bands at 4 k-points) to 18 s (128 k-points, bands at 79 k-points) on 4 vCPUs (AMD EPYC), summing to 44 s.", "Our DFT code, HSE06 single point with band energies (8 atoms, 98 k-points, bands at 1 k-point): 41 s on 16 vCPUs (AMD EPYC).", "Our DFT code, r²SCAN DFPT Γ-point phonons, permittivity and Born charges with their ground state (8 atoms, 128 k-points, 432-point k-mesh for the density and further k-points of its own for the field's response): 47 s on 16 vCPUs (AMD EPYC).", "pydefect, finite-size charge corrections, 10 runs: 2 to 3 s each on 4 vCPUs (Intel Xeon), summing to 21 s.", "Its runs, timed or not, include those on the perfect crystal, and any on an element, but not those behind its hull of competing phases."]}}